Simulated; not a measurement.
{"formula": "GdMgNi4", "space_group": "F-43m", "property": "electric field gradients and quadrupole couplings", "method": {"name": "r²SCAN", "program": "our DFT code", "known_error": "In our tests on 74 crystals, none a known magnet or with a U, 83 quadrupole couplings lay typically 10% from the measured ones, but small ones can be far off, and in four salts with nearly degenerate d orbitals Fe's Mössbauer splittings were mostly 1.6 to 3 times too large."}, "notes": ["The gradients are for atoms at rest. Vzz is the tensor's principal value of largest size. A coupling is the size of eQVzz/h, for the isotope's tabulated quadrupole moment Q (Stone, IAEA, INDC(NDS)-0833, 2021).", "Spin–orbit coupling is left out, which can move the gradients at and beside Gd. In our tests it moved some heavy elements' by next to nothing, and Bi's in Bi₂Se₃ by over half.", "The gradient at Ni is less sure than the known error says. In our repeats of gradients over 0.3 × 10²¹ V/m² that passed our other checks, our DFT code's and VASP's sizes differed by over a quarter at 17 of 48 sites of Ni and 12 of 44 of Ir, against 4% of all others.", "The gradients are those of the magnetic state, whose order, uneven filling of the orbitals or slight distortion can give a site a gradient or an asymmetry that the structure's symmetry forbids. Where it makes a site's atoms differ, the largest is given. An NQR line leaves out the hyperfine field of that order, which would split it.", "The remaining notes are on the crystal's structure and ground state.", "r²SCAN can choose the wrong magnetic order in a metal."], "values": {"sites": {"Gd": {"Vzz_1e21_V_per_m2": 0.0}, "Mg": {"Vzz_1e21_V_per_m2": 0.0}, "Ni": {"Vzz_1e21_V_per_m2": -2.16, "asymmetry": 0.0, "Vzz_axis": "along ⟨111⟩", "isotope": "61Ni", "quadrupole_coupling_size_MHz": 8.45, "highest_NQR_line_MHz": 4.23}}}, "structure": {"cell": {"a": 6.965}, "sites": [["Gd", "4a", 0, 0, 0], ["Mg", "4c", 0.25, 0.25, 0.25], ["Ni", "16e", 0.6235, 0.6235, 0.6235]], "relaxed_in": "r²SCAN", "starting_structure": "a calculated one from the Materials Project"}, "ground_state": {"method": "r²SCAN", "program": "our DFT code", "energy_above_hull_meV_per_atom": 0, "magnetic_order": "ferrimagnetic"}, "notes_on_the_results": {"notes": ["Among the atoms of Ni, Vzz lies along 4 different directions.", "By Löwdin's projections, Ni's d orbitals hold 8.89 electrons, and dxy + dx²−y² − (dxz + dyz)/2 − dz² is +0.12, with z along the axis of Vzz. These counts move charge from anions to cations, so they compare only between sites with like neighbours, and to about 0.03 electron. A positive imbalance makes Vzz more positive, but uneven p orbitals, which aren't counted, often outweigh it."]}, "run_times": {"this_property": ["Our DFT code, r²SCAN single point with electric field gradients (6 atoms, 17×17×17 k-mesh, spin-polarised): 39 s on 16 vCPUs (AMD EPYC).", "Our DFT code, r²SCAN single point with electric field gradients (6 atoms, 13×13×13 k-mesh, spin-polarised): 59 s on 4 vCPUs (AMD EPYC).", "Our DFT code, r²SCAN single point (6 atoms, 1,024 k-points, spin-polarised): 49 s on 4 vCPUs (AMD EPYC).", "Together these used 18 vCPU-minutes."]}}